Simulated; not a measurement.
{"formula": "Bi12SbO20", "space_group": "I23", "property": "electric field gradients and quadrupole couplings", "method": {"name": "r²SCAN", "program": "dft", "known_error": "In our tests on 74 crystals, 83 quadrupole couplings of various elements lay typically 10% from the measured ones, and within 25% four times in five, though small ones can be far off."}, "notes": ["The gradients are for atoms at rest. Vzz is the tensor's principal value of largest size. A coupling is the size of eQVzz/h, for the isotope's tabulated quadrupole moment Q (Stone, IAEA, INDC(NDS)-0833, 2021, and for Bi arXiv:2503.19488). A site's number counts its element's sites in the structure's order. The gradients are calculated with harder PAW data than usual, which can change the gradients at elements other than Bi by about a tenth.", "Spin–orbit coupling is left out, which can move the gradients at and beside Bi and Sb. In our tests it moved some heavy elements' by next to nothing, and Bi's in Bi₂Se₃ by over half."], "caution": "Some of these results are doubtful; see the notes after them.", "structure": {"cell": {"a": 10.319}, "sites": [["Bi", "24f", 0.0218, 0.1764, 0.3245], ["Sb", "2a", 0, 0, 0], ["O", "8c", 0.1928, 0.1928, 0.1928], ["O", "8c", 0.3939, 0.3939, 0.3939], ["O", "24f", 0.0089, 0.3654, 0.745]], "relaxed_in": "r²SCAN", "starting_structure": "a calculated one from the Materials Project"}, "values": {"sites": {"Bi": {"Vzz_1e21_V_per_m2": -58.0, "asymmetry": 0.28, "Vzz_axis": "at 24° to its shortest bond (to O)", "isotope": "209Bi", "quadrupole_coupling_size_MHz": 592, "highest_NQR_line_MHz": 98.0}, "Sb": {"Vzz_1e21_V_per_m2": 0.0}, "O1": {"Vzz_1e21_V_per_m2": -6.65, "asymmetry": 0.0, "isotope": "17O", "quadrupole_coupling_size_MHz": 4.12, "highest_NQR_line_MHz": 1.24}, "O2": {"Vzz_1e21_V_per_m2": 10.2, "asymmetry": 0.0, "isotope": "17O", "quadrupole_coupling_size_MHz": 6.31, "highest_NQR_line_MHz": 1.89}, "O3": {"Vzz_1e21_V_per_m2": 5.97, "asymmetry": 0.88, "isotope": "17O", "quadrupole_coupling_size_MHz": 3.7, "highest_NQR_line_MHz": 0.996}}}, "ground_state": {"method": "r²SCAN", "program": "dft", "energy_above_hull_meV_per_atom": 48, "magnetic_order": "none"}, "notes_on_the_results": {"notes": ["By Löwdin's projections, Bi's p orbital along the axis of Vzz holds 0.70 electrons, and the two across it 0.53 each on average. These counts move charge from anions to cations, so they compare only between sites with like neighbours, and to about 0.03 electron. In our tests an imbalance of under 0.2 electron followed the gradient poorly.", "At O1, O2 and O3, a coarser mesh of k-points may change the gradient by up to a quarter, or by 0.04 × 10²¹ V/m² where it is small.", "Where the asymmetry is near 1, Vzz's sign and axis say little.", "The remaining notes are on the crystal's structure and ground state.", "The ground state's Fermi level lies about 0.2 eV above a gap of about 2.9 eV, with 1 electron between them for every 33 atoms. A functional without exact exchange, or a high symmetry, can spread out a carrier that the real crystal traps.", "Spin–orbit coupling takes the ground state's density of states at the Fermi level from 0.25 to 0.20 per eV per atom."]}, "run_times": {"this_property": ["r²SCAN single point with electric field gradients, 2 runs (33 atoms, 800 eV cutoff): 73 s (5×5×5 k-mesh) and 95 s (6×6×6 k-mesh) on 16 vCPUs (Intel Xeon).", "r²SCAN single point (33 atoms, 6×6×6 k-mesh): 48 s on 16 vCPUs (Intel Xeon).", "Together these used 58 vCPU-minutes."]}}